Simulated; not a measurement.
{"formula": "Ta5VW6", "space_group": "Immm", "property": "optical response and colour of a metal", "method": {"name": "r²SCAN", "program": "dft", "known_error": "In our tests on 21 metals, its reflectance near 633 nm missed the measured one by 4 percentage points in the median, but by 19 to 28 in copper, TiN and AuAl₂, and in an earlier test by 38 in VN."}, "notes": ["The spectrum is that of independent particles, without local fields or spin–orbit coupling. The free electrons' damping isn't calculated, but taken as 0.1 eV. The transitions between bands are smeared by 0.1 eV, and their lifetimes, which would smooth peaks and dips, are left out.", "A reflectance is a flat surface's at normal incidence, and the colour is that of its mirror reflection in daylight. They and ε are means over polarisations. The film is free-standing and has that mean ε, and the sunlight is AM1.5G. The sphere is far smaller than the wavelength, and a value for a range is a mean over photon energy.", "The lowest plasmon is taken as the first energy at which ε₁ rises through zero with an ε₂ under 2, or under 5 if that zero is sharp."], "values": {"unscreened_plasma_energy_of_free_electrons_eV": 7.29, "least_unscreened_plasma_energy_over_polarisations_eV": 6.98, "polarisation_of_plasmon_and_onset": "none, as they are those of the mean ε", "lowest_plasmon_eV": null, "interband_onset_eV": null, "reflectance_percent": {"450 nm": 51, "550 nm": 51, "633 nm": 54, "650 nm": 56}, "permittivity_at_633_nm": {"ε1": -2.5, "ε2": 17}, "interband_ε2": {"0.5 eV": 28, "0.75 eV": 21, "1 eV": 21, "1.25 eV": 22, "1.5 eV": 22, "2 eV": 17, "3 eV": 18, "5 eV": 23}, "plasmonic_quality_−ε1/ε2_at_633_nm": 0.15, "colour_CIELAB": {"L*": 77, "a*": 2, "b*": 0, "C*": 2}, "sunlight_absorbed_by_an_opaque_piece_percent": 35, "daylight_through_a_10_nm_film_percent": 24, "width_of_hyperbolic_range_eV": 0.0, "absorption_of_a_small_sphere_in_water_um2_per_um3": {"400 to 700 nm": 13, "700 to 1350 nm": 4.8}, "mean_interband_ε2_from_800_to_2500_nm": 22}, "structure": {"cell": {"a": 4.534, "b": 6.407, "c": 13.572}, "sites": [["Ta", "2a", 0, 0, 0], ["Ta", "4i", 0, 0, 0.3338], ["Ta", "4j", 0.5, 0, 0.1663], ["V", "2d", 0.5, 0, 0.5], ["W", "4h", 0, 0.2443, 0.5], ["W", "8l", 0, 0.2529, 0.1644]], "relaxed_in": "r²SCAN", "starting_structure": "a calculated one from the Alexandria database"}, "ground_state": {"method": "r²SCAN", "program": "dft", "energy_above_hull_meV_per_atom": 51, "magnetic_order": "none"}, "notes_on_the_results": {"notes": ["The free electrons' plasma energy is 7.29 eV (7.0 along a, 7.7 along b and 7.1 along c). The mean ε₁ first rises through zero at 2.09 eV, but with an ε₂ of 17 that is too damped to count as a plasmon. The mean ε has no plasmon up to 24 eV.", "Up to 8 eV, the mean ε₂ of the transitions between bands has a local peak of 24 at 5.1 eV. It is already over 1 at 0.3 eV, the lowest energy that is looked at, so no onset is given.", "Between 0.5 and 5 eV, a small sphere of it in water absorbs with its most prominent peak at 4.04 eV, where its cross-section for each volume is 27 μm² per μm³ and ε is 1.6 + 14i for the polarisation that absorbs most. The sphere's plasmon needs ε₁ near −3.5 and a small ε₂."]}, "run_times": {"this_property": ["r²SCAN single point with independent-particle optics (12 atoms, 320 k-points, 160-point k-mesh for the optics, 203 bands, k·p interpolation between the k-points): 5.8 min on 4 vCPUs (AMD EPYC)."]}}